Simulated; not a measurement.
{"formula": "Cu2FeGeTe4", "space_group": "I-42m", "property": "magnetic ground state among collinear orders", "method": {"name": "r²SCAN+rVV10", "program": "dft", "known_error": "On insulators without a U in our tests, it told rightly whether a magnet has a net moment or is an antiferromagnet in 124 of 135, missed measured ordered moments by 0.4 μB on average, and gave an order to 9 of 22 that really have none. Its competing phases and elements may have used any of our builds. Put on one zero, their energies agreed within 0.13 meV per atom in nine of ten, but about one magnetic run in fifty ended in another state."}, "notes": ["The moments are spins alone, and a site's is that within a sphere whose radius is about 0.4 of its atom's shortest bond.", "The values with spin–orbit coupling rest on a further run, with no atom moved and the spins started along c. All the others leave it out."], "caution": "Some of these results are doubtful; see the notes after them.", "values": {"magnetic_order": "antiferromagnetic", "kind_of_order_is_decided_in_this_method": true, "net_moment_μB_per_formula_unit": 0.0, "site_moments_μB": {"Fe": [3.24, -3.24]}, "with_spin_orbit": {"sizes_of_spin_moments_μB": {"Fe": 3.23}}, "without_it_on_the_same_k_points": {"sizes_of_spin_moments_μB": {"Fe": 3.24}}, "list_of_orders": [{"order": "the ground state's order (spins opposed in half of the Fe–Fe pairs at 6.00 Å and half at 7.26 Å)", "energy_meV_per_magnetic_atom": -21}, {"order": "spins opposed in all of the Fe–Fe pairs at 6.00 Å and half at 7.26 Å", "energy_meV_per_magnetic_atom": -19.6}, {"order": "spins opposed in none of the Fe–Fe pairs at 6.00 Å and all at 7.26 Å", "energy_meV_per_magnetic_atom": -9.8}, {"order": "parallel spins", "energy_meV_per_magnetic_atom": 0}]}, "structure": {"cell": {"a": 6.002, "c": 11.783}, "sites": [["Cu", "4d", 0, 0.5, 0.25], ["Fe", "2a", 0, 0, 0], ["Ge", "2b", 0, 0, 0.5], ["Te", "8i", 0.2468, 0.2468, 0.1311]], "relaxed_in": "r²SCAN+rVV10", "starting_structure": "a calculated one from the Alexandria database"}, "ground_state": {"method": "r²SCAN+rVV10", "program": "dft", "energy_above_hull_meV_per_atom": 39}, "notes_on_the_results": {"notes": ["By their coarse meshes of k-points, the list's energies can be several meV off.", "Spins are opposed in half of the Fe–Fe pairs at 6.00 Å and in half at 7.26 Å. The spins form alternating (101) layers, 5.3 Å apart. With its spins parallel, the net moment is 3.82 μB per formula unit, which counts the spin outside the spheres too.", "This is the lowest state found from five collinear starts. The list's distances and energies, per Fe, are from rougher runs with fewer k-points, on the structure relaxed from parallel spins. With the full k-points, and relaxed only where that promised a gain, this state lies 23 meV per Fe below parallel spins. Relaxing this order promised next to no gain, so its structure is the one to which the parallel start relaxed. The list leaves out the state without moments, which lies at +1903.", "Calculated moments can open a gap as narrow as this crystal's in one that is really a metal, as r²SCAN's do in TaSe₂, though a real gap may also be wider."]}}